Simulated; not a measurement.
{"formula": "Ca2Te2O7", "space_group": "Cm", "property": "band gap", "method": {"name": "HSE06, without phonons or spin–orbit coupling, but for the values that name the coupling", "program": "dft"}, "notes": ["HSE06's band edges were sought on its k-mesh, at points where the ground state's bands lie at or near their edges, and where its own levels pointed to a narrower gap. So a place that symmetry doesn't fix is usually taken from those bands, and is only rough.", "The change that spin–orbit coupling makes to the gap is from HSE06 made self-consistent with it.", "Coordinates of k are in the reciprocal axes of the conventional cell."], "caution": "The crystal's structure or ground state is in some doubt; see the notes after the results.", "values": {"band_gap_eV": 4.37, "gap_type": "indirect", "valence_top_at": "near k = (0, 0.33, 0.5)", "conduction_bottom_at": "zone-boundary point k = (0.5, 0.5, 0)", "least_direct_gap_eV": 4.61, "least_direct_gap_at": "zone-boundary point k = (0.5, 0.5, 0)", "band_gap_with_spin_orbit_eV": 4.36, "least_direct_gap_with_spin_orbit_eV": 4.61}, "structure": {"cell": {"a": 7.392, "b": 8.437, "c": 5.11, "beta": 90.26}, "sites": [["Ca", "4b", 0, 0.2255, 0], ["Te", "2a", 0.2151, 0, 0.5255], ["Te", "2a", 0.7038, 0, 0.4677], ["O", "2a", 0.0991, 0, 0.2062], ["O", "2a", 0.4375, 0, 0.3232], ["O", "2a", 0.9701, 0, 0.6762], ["O", "4b", 0.2436, 0.3367, 0.2315], ["O", "4b", 0.2705, 0.1761, 0.7262]], "relaxed_in": "r²SCAN", "starting_structure": "a calculated one from the Alexandria database"}, "ground_state": {"method": "r²SCAN", "program": "dft", "energy_above_hull_meV_per_atom": 64, "band_gap_eV": 3.41, "band_gap_with_spin_orbit_eV": 3.41, "magnetic_order": "none"}, "notes_on_the_results": {"notes": ["The remaining notes are on the crystal's structure and ground state.", "The crystal's relaxation moved far from the starting structure."], "on_the_method": {"known_error": "In our tests on crystals other than halides to which it gave 4 to 6 eV, HSE06 missed 14 measured band gaps by 0.4 eV on average, nearly always too narrow, and 28 edges of absorption by as much, either way."}}, "run_times": {"this_property": ["HSE06 single point with band energies, 2 runs (11 atoms): 16 s (24 k-points, bands at 2 k-points) and 28 s (36 k-points, bands at 5 k-points) on 16 vCPUs (AMD EPYC).", "HSE06+SOC single point with band energies (11 atoms, 24 k-points, bands at 2 k-points): 2.0 min on 16 vCPUs (AMD EPYC).", "Together these used 43 vCPU-minutes."]}}